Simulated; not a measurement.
{"material": "amorphous Ti₀.₉B₀.₁O₁.₁₉N₀.₅₁ on GaN", "family": "amorphous insulators on GaN and silicon carbide", "design": {"channel": "GaN", "host": "Ti", "guest": "B", "share": 0.1, "nitrogen": 0.3}, "what": "one periodic stack of amorphous Ti₀.₉B₀.₁O₁.₁₉N₀.₅₁ and GaN(0001), with two interfaces", "formula": "Ga120Ti39B4H18N144O57", "method": "Quenched from the melt with the learned potential PET-MAD, and partly relaxed in r²SCAN with the channel's inner planes held. The barriers use this stack's line-up, HSE06 edges for the channel, and dielectric-dependent PBE0 edges for the vibrating glass. The channel is two mirrored halves, whose backs are capped with hydrogen and face each other across a gap.", "check_against_measurements": {"summary": "Barriers for holes were compared with 18 photoemission values from three groups, mostly of simple oxides on GaN. A change of insulator within one group's values was 0.63 eV off, against 1.03 eV for predicting no change, but among the metal oxides alone it was hardly better than predicting no change. Barriers for electrons failed the same check (1.6 eV off, no better than no change), and oxynitrides, the interface's own dipole and the other properties are unchecked.", "properties": {"barrier for holes": {"bar": "missed, with an error in a change of 0.63 eV, where 0.5 was allowed and predicting no change gives 1.03", "least_change_taken_as_resolved": "0.65 eV"}}, "failed": {"barrier for electrons": "an error in a change of 1.63 eV, against a bar of 0.50 and 1.60 for predicting no change"}}, "known_limit": "Against 12 measured cases on GaN and SiC, ten of this method's conduction edges were within about 0.8 eV, as often high as low. MgO's was about 3 eV too low, and that of an oxide of Al and Ti 1.5 eV too high. So a change in the barrier for electrons between insulators was no better than predicting none.", "caveats": ["By our own rule, a cell is partly crystallised if its cations' strongest Bragg peak is over half a perfect crystal's. Glassy ones have 0.15 to 0.4 of it, and some lie between.", "The hybrid's gaps of these glasses can miss those of real films by about 2 eV either way. Silica's is 9.9 eV against a measured 8.9 (Afanas'ev and Stesmans, 2000), and MgO's barriers on GaN are 2.3 eV for holes and 0.1 for electrons, against a measured 1.2 and 2.8 (Supardan and colleagues, 2019)."], "against_photoemission": "This very pair wasn't compared. In the check's TiO₂ on GaN, the insulator's conduction edge over the channel's valence edge is 0.53 eV above one group's measured value, and the barrier for holes is 0.34 eV above one group's measured value. Nitrogen moves the valence edge, and this design may miss by another amount.", "quench_ps": 13.8, "partly_crystallised": false, "strongest_bragg_peak_of_the_cations": 0.321, "barriers_ev": {"electrons": 0.488, "holes": -0.349}, "r2scan_gap_at_one_k_point_ev": 1.962, "largest_force_left_ev_angstrom": 0.059, "structure_from_learned_potential": {"lattice_angstrom": [[9.567, 5.524, 0.0], [-9.567, 5.524, 0.0], [0.0, 0.0, 45.869]], "sites_fractional": [["Ga", 0.9922, 0.4979, 0.6105], ["Ga", 0.1611, 0.8318, 0.6089], ["Ga", 0.9953, 0.9985, 0.6093], ["Ga", 0.1622, 0.3374, 0.6102], ["Ga", 0.3302, 0.6687, 0.6123], ["Ga", 0.3267, 0.1654, 0.6118], ["Ga", 0.4965, 0.4962, 0.6133], ["Ga", 0.6607, 0.8343, 0.6113], ["Ga", 0.4964, 0.0026, 0.6109], ["Ga", 0.6657, 0.335, 0.6117], ["Ga", 0.8295, 0.6679, 0.6088], ["Ga", 0.8334, 0.1649, 0.6142], ["N", 0.1624, 0.6638, 0.5972], ["N", 0.3298, 0.0009, 0.5975], ["N", 0.1619, 0.1687, 0.5973], ["N", 0.3334, 0.5036, 0.598], ["N", 0.496, 0.835, 0.5977], ["N", 0.4964, 0.3289, 0.598], ["N", 0.659, 0.6662, 0.5981], ["N", 0.828, 0.9986, 0.5973], ["N", 0.667, 0.1678, 0.5988], ["N", 0.8277, 0.5005, 0.5961], ["N", 0.997, 0.8336, 0.5954], ["N", 0.993, 0.3311, 0.5974], ["Ga", 0.1664, 0.6658, 0.5548], ["Ga", 0.3334, 0.0007, 0.5548], ["Ga", 0.1665, 0.1671, 0.5548], ["Ga", 0.3341, 0.5009, 0.5554], ["Ga", 0.4994, 0.8331, 0.555], ["Ga", 0.5, 0.3328, 0.5554], ["Ga", 0.6648, 0.6663, 0.5552], ["Ga", 0.8322, 0.0002, 0.555], ["Ga", 0.6675, 0.1672, 0.5557], ["Ga", 0.8326, 0.4997, 0.5543], ["Ga", 0.9996, 0.8334, 0.5538], ["Ga", 0.9986, 0.3325, 0.555], ["N", 0.0, 0.5, 0.5411], ["N", 0.1667, 0.8333, 0.5411], ["N", 0.0, 0.0, 0.5411], ["N", 0.1667, 0.3333, 0.5411], ["N", 0.3333, 0.6667, 0.5411], ["N", 0.3333, 0.1667, 0.5411], ["N", 0.5, 0.5, 0.5411], ["N", 0.6667, 0.8333, 0.5411], ["N", 0.5, 0.0, 0.5411], ["N", 0.6667, 0.3333, 0.5411], ["N", 0.8333, 0.6667, 0.5411], ["N", 0.8333, 0.1667, 0.5411], ["Ga", 0.0, 0.5, 0.4984], ["Ga", 0.1667, 0.8333, 0.4984], ["Ga", 0.0, 0.0, 0.4984], ["Ga", 0.1667, 0.3333, 0.4984], ["Ga", 0.3333, 0.6667, 0.4984], ["Ga", 0.3333, 0.1667, 0.4984], ["Ga", 0.5, 0.5, 0.4984], ["Ga", 0.6667, 0.8333, 0.4984], ["Ga", 0.5, 0.0, 0.4984], ["Ga", 0.6667, 0.3333, 0.4984], ["Ga", 0.8333, 0.6667, 0.4984], ["Ga", 0.8333, 0.1667, 0.4984], ["N", 0.1667, 0.6667, 0.4845], ["N", 0.3333, 1.0, 0.4845], ["N", 0.1667, 0.1667, 0.4845], ["N", 0.3333, 0.5, 0.4845], ["N", 0.5, 0.8333, 0.4845], ["N", 0.5, 0.3333, 0.4845], ["N", 0.6667, 0.6667, 0.4845], ["N", 0.8333, 1.0, 0.4845], ["N", 0.6667, 0.1667, 0.4845], ["N", 0.8333, 0.5, 0.4845], ["N", 0.0, 0.8333, 0.4845], ["N", 1.0, 0.3333, 0.4845], ["Ga", 0.1667, 0.6667, 0.4418], ["Ga", 0.3333, 1.0, 0.4418], ["Ga", 0.1667, 0.1667, 0.4418], ["Ga", 0.3333, 0.5, 0.4418], ["Ga", 0.5, 0.8333, 0.4418], ["Ga", 0.5, 0.3333, 0.4418], ["Ga", 0.6667, 0.6667, 0.4418], ["Ga", 0.8333, 1.0, 0.4418], ["Ga", 0.6667, 0.1667, 0.4418], ["Ga", 0.8333, 0.5, 0.4418], ["Ga", 0.0, 0.8333, 0.4418], ["Ga", 1.0, 0.3333, 0.4418], ["N", 0.0, 0.5, 0.4279], ["N", 0.1667, 0.8333, 0.4279], ["N", 0.0, 0.0, 0.4279], ["N", 0.1667, 0.3333, 0.4279], ["N", 0.3333, 0.6667, 0.4279], ["N", 0.3333, 0.1667, 0.4279], ["N", 0.5, 0.5, 0.4279], ["N", 0.6667, 0.8333, 0.4279], ["N", 0.5, 0.0, 0.4279], ["N", 0.6667, 0.3333, 0.4279], ["N", 0.8333, 0.6667, 0.4279], ["N", 0.8333, 0.1667, 0.4279], ["Ga", 0.0, 0.5, 0.3852], ["Ga", 0.1667, 0.8333, 0.3852], ["Ga", 0.0, 0.0, 0.3852], ["Ga", 0.1667, 0.3333, 0.3852], ["Ga", 0.3333, 0.6667, 0.3852], ["Ga", 0.3333, 0.1667, 0.3852], ["Ga", 0.5, 0.5, 0.3852], ["Ga", 0.6667, 0.8333, 0.3852], ["Ga", 0.5, 0.0, 0.3852], ["Ga", 0.6667, 0.3333, 0.3852], ["Ga", 0.8333, 0.6667, 0.3852], ["Ga", 0.8333, 0.1667, 0.3852], ["N", 0.1667, 0.6667, 0.3712], ["N", 0.3333, 1.0, 0.3712], ["N", 0.1667, 0.1667, 0.3712], ["N", 0.3333, 0.5, 0.3712], ["N", 0.5, 0.8333, 0.3712], ["N", 0.5, 0.3333, 0.3712], ["N", 0.6667, 0.6667, 0.3712], ["N", 0.8333, 1.0, 0.3712], ["N", 0.6667, 0.1667, 0.3712], ["N", 0.8333, 0.5, 0.3712], ["N", 0.0, 0.8333, 0.3712], ["N", 1.0, 0.3333, 0.3712], ["H", 0.3333, 1.0, 0.349], ["H", 0.1667, 0.1667, 0.349], ["H", 0.3333, 0.5, 0.349], ["H", 0.5, 0.8333, 0.349], ["H", 0.6667, 0.6667, 0.349], ["H", 0.6667, 0.1667, 0.349], ["H", 0.8333, 0.5, 0.349], ["H", 0.0, 0.8333, 0.349], ["H", 1.0, 0.3333, 0.349], ["Ga", 0.9916, 0.5025, 0.9974], ["Ga", 0.1633, 0.8322, 0.0001], ["Ga", 0.0022, 0.0008, 0.0013], ["Ga", 0.1628, 0.3346, 0.0009], ["Ga", 0.3317, 0.6646, 0.0001], ["Ga", 0.3338, 0.168, 0.9998], ["Ga", 0.4962, 0.499, 0.0023], ["Ga", 0.6651, 0.8334, 0.9997], ["Ga", 0.4963, 0.0007, 0.0004], ["Ga", 0.6641, 0.337, 0.0005], ["Ga", 0.8258, 0.6679, 0.0031], ["Ga", 0.8335, 0.168, 0.9989], ["N", 0.1636, 0.6645, 0.0122], ["N", 0.3296, 0.9993, 0.0138], ["N", 0.1672, 0.1684, 0.0142], ["N", 0.3297, 0.4998, 0.0148], ["N", 0.4984, 0.8334, 0.0138], ["N", 0.498, 0.3335, 0.0152], ["N", 0.659, 0.6679, 0.0153], ["N", 0.8324, 0.9995, 0.0133], ["N", 0.6659, 0.1686, 0.0124], ["N", 0.83, 0.5021, 0.0149], ["N", 0.9969, 0.8327, 0.0146], ["N", 0.9956, 0.3381, 0.0132], ["Ga", 0.1659, 0.6657, 0.0559], ["Ga", 0.3329, 0.0, 0.0565], ["Ga", 0.1676, 0.1673, 0.0568], ["Ga", 0.3328, 0.5001, 0.0571], ["Ga", 0.5, 0.833, 0.0565], ["Ga", 0.4999, 0.3332, 0.0572], ["Ga", 0.6654, 0.6671, 0.0575], ["Ga", 0.8331, 0.0, 0.0564], ["Ga", 0.667, 0.1671, 0.0561], ["Ga", 0.8335, 0.4998, 0.057], ["Ga", 0.0001, 0.8336, 0.0571], ["Ga", 0.9993, 0.3345, 0.0561], ["N", 0.0, 0.5, 0.0706], ["N", 0.1667, 0.8333, 0.0706], ["N", 0.0, 0.0, 0.0706], ["N", 0.1667, 0.3333, 0.0706], ["N", 0.3333, 0.6667, 0.0706], ["N", 0.3333, 0.1667, 0.0706], ["N", 0.5, 0.5, 0.0706], ["N", 0.6667, 0.8333, 0.0706], ["N", 0.5, 0.0, 0.0706], ["N", 0.6667, 0.3333, 0.0706], ["N", 0.8333, 0.6667, 0.0706], ["N", 0.8333, 0.1667, 0.0706], ["Ga", 0.0, 0.5, 0.1132], ["Ga", 0.1667, 0.8333, 0.1132], ["Ga", 0.0, 0.0, 0.1132], ["Ga", 0.1667, 0.3333, 0.1132], ["Ga", 0.3333, 0.6667, 0.1132], ["Ga", 0.3333, 0.1667, 0.1132], ["Ga", 0.5, 0.5, 0.1132], ["Ga", 0.6667, 0.8333, 0.1132], ["Ga", 0.5, 0.0, 0.1132], ["Ga", 0.6667, 0.3333, 0.1132], ["Ga", 0.8333, 0.6667, 0.1132], ["Ga", 0.8333, 0.1667, 0.1132], ["N", 0.1667, 0.6667, 0.1272], ["N", 0.3333, 1.0, 0.1272], ["N", 0.1667, 0.1667, 0.1272], ["N", 0.3333, 0.5, 0.1272], ["N", 0.5, 0.8333, 0.1272], ["N", 0.5, 0.3333, 0.1272], ["N", 0.6667, 0.6667, 0.1272], ["N", 0.8333, 1.0, 0.1272], ["N", 0.6667, 0.1667, 0.1272], ["N", 0.8333, 0.5, 0.1272], ["N", 0.0, 0.8333, 0.1272], ["N", 1.0, 0.3333, 0.1272], ["Ga", 0.1667, 0.6667, 0.1699], ["Ga", 0.3333, 1.0, 0.1699], ["Ga", 0.1667, 0.1667, 0.1699], ["Ga", 0.3333, 0.5, 0.1699], ["Ga", 0.5, 0.8333, 0.1699], ["Ga", 0.5, 0.3333, 0.1699], ["Ga", 0.6667, 0.6667, 0.1699], ["Ga", 0.8333, 1.0, 0.1699], ["Ga", 0.6667, 0.1667, 0.1699], ["Ga", 0.8333, 0.5, 0.1699], ["Ga", 0.0, 0.8333, 0.1699], ["Ga", 1.0, 0.3333, 0.1699], ["N", 0.0, 0.5, 0.1838], ["N", 0.1667, 0.8333, 0.1838], ["N", 0.0, 0.0, 0.1838], ["N", 0.1667, 0.3333, 0.1838], ["N", 0.3333, 0.6667, 0.1838], ["N", 0.3333, 0.1667, 0.1838], ["N", 0.5, 0.5, 0.1838], ["N", 0.6667, 0.8333, 0.1838], ["N", 0.5, 0.0, 0.1838], ["N", 0.6667, 0.3333, 0.1838], ["N", 0.8333, 0.6667, 0.1838], ["N", 0.8333, 0.1667, 0.1838], ["Ga", 0.0, 0.5, 0.2265], ["Ga", 0.1667, 0.8333, 0.2265], ["Ga", 0.0, 0.0, 0.2265], ["Ga", 0.1667, 0.3333, 0.2265], ["Ga", 0.3333, 0.6667, 0.2265], ["Ga", 0.3333, 0.1667, 0.2265], ["Ga", 0.5, 0.5, 0.2265], ["Ga", 0.6667, 0.8333, 0.2265], ["Ga", 0.5, 0.0, 0.2265], ["Ga", 0.6667, 0.3333, 0.2265], ["Ga", 0.8333, 0.6667, 0.2265], ["Ga", 0.8333, 0.1667, 0.2265], ["N", 0.1667, 0.6667, 0.2404], ["N", 0.3333, 1.0, 0.2404], ["N", 0.1667, 0.1667, 0.2404], ["N", 0.3333, 0.5, 0.2404], ["N", 0.5, 0.8333, 0.2404], ["N", 0.5, 0.3333, 0.2404], ["N", 0.6667, 0.6667, 0.2404], ["N", 0.8333, 1.0, 0.2404], ["N", 0.6667, 0.1667, 0.2404], ["N", 0.8333, 0.5, 0.2404], ["N", 0.0, 0.8333, 0.2404], ["N", 1.0, 0.3333, 0.2404], ["H", 0.3333, 1.0, 0.2627], ["H", 0.1667, 0.1667, 0.2627], ["H", 0.3333, 0.5, 0.2627], ["H", 0.5, 0.8333, 0.2627], ["H", 0.6667, 0.6667, 0.2627], ["H", 0.6667, 0.1667, 0.2627], ["H", 0.8333, 0.5, 0.2627], ["H", 0.0, 0.8333, 0.2627], ["H", 1.0, 0.3333, 0.2627], ["Ti", 0.4438, 0.67, 0.8864], ["Ti", 0.0561, 0.4072, 0.7467], ["O", 0.0269, 0.3557, 0.786], ["O", 0.6945, 0.3616, 0.6526], ["O", 0.3767, 0.2077, 0.7665], ["N", 0.8814, 0.4003, 0.7512], ["N", 0.4427, 0.0762, 0.8633], ["O", 0.1516, 0.8318, 0.6492], ["O", 0.3999, 0.6938, 0.8495], ["O", 0.2468, 0.9364, 0.7], ["Ti", 0.373, 0.4448, 0.734], ["Ti", 0.8768, 0.1078, 0.8881], ["N", 0.2, 0.3241, 0.7497], ["O", 0.1625, 0.6021, 0.7489], ["O", 0.51, 0.4971, 0.7654], ["N", 0.6472, 0.9442, 0.8423], ["O", 0.945, 0.521, 0.9583], ["O", 0.358, 0.6591, 0.9588], ["N", 0.8283, 0.5118, 0.6911], ["Ti", 0.1811, 0.1629, 0.7698], ["N", 0.1494, 0.667, 0.6934], ["B", 0.7883, 0.9669, 0.8386], ["O", 0.9064, 0.7376, 0.9187], ["O", 0.6139, 0.681, 0.9013], ["O", 0.6443, 0.4546, 0.7268], ["N", 0.4724, 0.6632, 0.7344], ["Ti", 0.5813, 0.6932, 0.7683], ["O", 0.5641, 0.3334, 0.8553], ["O", 0.5717, 0.8667, 0.7763], ["Ti", 0.3146, 0.3407, 0.6721], ["Ti", 0.4846, 0.3383, 0.9396], ["O", 0.8345, 0.6822, 0.6487], ["N", 0.9656, 0.4966, 0.6513], ["O", 0.1933, 0.0093, 0.7964], ["O", 0.8655, 0.1628, 0.9594], ["O", 0.4729, 0.478, 0.9613], ["Ti", 0.1384, 0.4817, 0.6788], ["O", 0.6628, 0.4607, 0.9107], ["N", 0.4776, 0.4487, 0.6531], ["O", 0.759, 0.7756, 0.7552], ["Ti", 0.3511, 0.5096, 0.8275], ["O", 0.6626, 0.3763, 0.9608], ["O", 0.662, 0.8475, 0.6535], ["N", 0.4707, 0.8618, 0.7007], ["O", 0.0551, 0.0154, 0.7471], ["Ti", 0.8089, 0.5402, 0.9421], ["N", 0.3546, 0.3455, 0.9134], ["O", 0.1061, 0.9059, 0.8491], ["Ti", 0.6463, 0.0065, 0.6734], ["O", 0.0281, 0.0113, 0.9599], ["N", 0.9723, 0.7139, 0.7402], ["O", 0.3266, 0.6931, 0.6524], ["Ti", 0.6216, 0.4756, 0.6874], ["O", 0.4047, 0.3853, 0.8128], ["O", 0.7148, 0.4379, 0.7902], ["Ti", 0.4936, 0.8351, 0.9437], ["N", 0.0505, 0.2466, 0.9027], ["Ti", 0.3235, 0.8414, 0.6753], ["Ti", 0.0371, 0.0095, 0.8314], ["B", 0.5019, 0.1988, 0.8445], ["O", 0.1973, 0.9822, 0.9085], ["O", 0.0746, 0.1541, 0.8026], ["B", 0.7197, 0.7249, 0.8299], ["O", 0.4881, 0.1832, 0.8142], ["O", 0.842, 0.9372, 0.7024], ["O", 0.1649, 0.3619, 0.6503], ["Ti", 0.759, 0.7895, 0.9266], ["O", 0.4193, 0.3465, 0.705], ["N", 0.1751, 0.3931, 0.8439], ["Ti", 0.0036, 0.6734, 0.6725], ["Ti", 0.2492, 0.0289, 0.8715], ["N", 0.4833, 0.8474, 0.9026], ["O", 0.4897, 0.9975, 0.6519], ["O", 0.2008, 0.161, 0.8607], ["O", 0.3645, 0.8756, 0.8106], ["N", 0.3103, 0.5008, 0.6954], ["Ti", 0.8847, 0.43, 0.7949], ["Ti", 0.6004, 0.4928, 0.8745], ["O", 0.2816, 0.1494, 0.6517], ["Ti", 0.2219, 0.3277, 0.8818], ["Ti", 0.1552, 0.7649, 0.7297], ["Ti", 0.4922, 0.8156, 0.816], ["O", 0.9758, 0.8241, 0.692], ["N", 0.8256, 0.1354, 0.6553], ["Ti", 0.2229, 0.6929, 0.7878], ["O", 0.7189, 0.6281, 0.8487], ["N", 0.9166, 0.0976, 0.8472], ["Ti", 0.142, 0.0117, 0.6763], ["O", 0.2852, 0.5367, 0.904], ["N", 0.345, 0.6284, 0.7965], ["Ti", 0.5629, 0.9998, 0.8746], ["N", 0.0185, 0.3434, 0.7043], ["O", 0.5291, 0.0802, 0.7586], ["N", 0.8333, 0.8701, 0.8284], ["N", 0.1599, 0.3324, 0.9596], ["Ti", 0.49, 0.9195, 0.7455], ["O", 0.0428, 0.6019, 0.8015], ["O", 0.655, 0.8297, 0.9576], ["Ti", 0.065, 0.8908, 0.9355], ["Ti", 0.9171, 0.8553, 0.7331], ["Ti", 0.816, 0.8234, 0.6703], ["Ti", 0.9205, 0.1533, 0.6909], ["Ti", 0.0108, 0.2788, 0.8233], ["O", 0.4374, 0.4963, 0.8649], ["Ti", 0.3135, 0.4637, 0.94], ["O", 0.1109, 0.1411, 0.6912], ["O", 0.6004, 0.6893, 0.8131], ["O", 0.7209, 0.1307, 0.8905], ["Ti", 0.4757, 0.6814, 0.6952], ["Ti", 0.0116, 0.1682, 0.9424], ["O", 0.9758, 0.9667, 0.6491], ["B", 0.8268, 0.4405, 0.6645], ["O", 0.8672, 0.3204, 0.8266], ["O", 0.4886, 0.9741, 0.9605], ["N", 0.8604, 0.9643, 0.9119], ["O", 0.6473, 0.6562, 0.6902], ["Ti", 0.8269, 0.5162, 0.7343], ["O", 0.7835, 0.6661, 0.9635], ["O", 0.3749, 0.1867, 0.9604], ["N", 0.2984, 0.8599, 0.7586], ["Ti", 0.5187, 0.3561, 0.7898], ["O", 0.7369, 0.0932, 0.7064], ["O", 0.1403, 0.829, 0.9603], ["Ti", 0.3595, 0.0298, 0.786]]}, "structure_after_r2scan": {"lattice_angstrom": [[9.567, 5.524, 0.0], [-9.567, 5.524, 0.0], [0.0, 0.0, 45.869]], "sites_fractional": [["Ga", 0.9958, 0.4968, 0.6106], ["Ga", 0.1638, 0.8303, 0.6091], ["Ga", 0.9981, 0.9972, 0.6098], ["Ga", 0.1653, 0.3355, 0.6106], ["Ga", 0.3334, 0.6673, 0.6126], ["Ga", 0.3295, 0.1638, 0.6119], ["Ga", 0.4994, 0.495, 0.6134], ["Ga", 0.6637, 0.833, 0.6118], ["Ga", 0.4993, 0.0012, 0.6112], ["Ga", 0.6685, 0.3342, 0.6118], ["Ga", 0.8328, 0.6666, 0.609], ["Ga", 0.836, 0.1635, 0.614], ["N", 0.1658, 0.6631, 0.5973], ["N", 0.3326, 0.9996, 0.5977], ["N", 0.1647, 0.1672, 0.5976], ["N", 0.3357, 0.5018, 0.5982], ["N", 0.4992, 0.834, 0.5979], ["N", 0.4989, 0.3278, 0.5981], ["N", 0.6622, 0.6653, 0.5982], ["N", 0.8307, 0.9969, 0.5974], ["N", 0.6693, 0.1668, 0.5989], ["N", 0.8307, 0.4992, 0.5962], ["N", 0.9999, 0.8327, 0.5957], ["N", 0.9967, 0.33, 0.5975], ["Ga", 0.1668, 0.6657, 0.555], ["Ga", 0.3337, 0.0006, 0.555], ["Ga", 0.1666, 0.167, 0.555], ["Ga", 0.3343, 0.5008, 0.5556], ["Ga", 0.4998, 0.8332, 0.5553], ["Ga", 0.5001, 0.3327, 0.5555], ["Ga", 0.6653, 0.6664, 0.5554], ["Ga", 0.8326, 0.9999, 0.5552], ["Ga", 0.6677, 0.1671, 0.5558], ["Ga", 0.8329, 0.4997, 0.5545], ["Ga", 1.0, 0.8333, 0.554], ["Ga", 0.9991, 0.3323, 0.5552], ["N", 0.0, 0.5, 0.5411], ["N", 0.1667, 0.8333, 0.5411], ["N", 0.0, 0.0, 0.5411], ["N", 0.1667, 0.3333, 0.5411], ["N", 0.3333, 0.6667, 0.5411], ["N", 0.3333, 0.1667, 0.5411], ["N", 0.5, 0.5, 0.5411], ["N", 0.6667, 0.8333, 0.5411], ["N", 0.5, 0.0, 0.5411], ["N", 0.6667, 0.3333, 0.5411], ["N", 0.8333, 0.6667, 0.5411], ["N", 0.8333, 0.1667, 0.5411], ["Ga", 0.0, 0.5, 0.4984], ["Ga", 0.1667, 0.8333, 0.4984], ["Ga", 0.0, 0.0, 0.4984], ["Ga", 0.1667, 0.3333, 0.4984], ["Ga", 0.3333, 0.6667, 0.4984], ["Ga", 0.3333, 0.1667, 0.4984], ["Ga", 0.5, 0.5, 0.4984], ["Ga", 0.6667, 0.8333, 0.4984], ["Ga", 0.5, 0.0, 0.4984], ["Ga", 0.6667, 0.3333, 0.4984], ["Ga", 0.8333, 0.6667, 0.4984], ["Ga", 0.8333, 0.1667, 0.4984], ["N", 0.1667, 0.6667, 0.4845], ["N", 0.3333, 1.0, 0.4845], ["N", 0.1667, 0.1667, 0.4845], ["N", 0.3333, 0.5, 0.4845], ["N", 0.5, 0.8333, 0.4845], ["N", 0.5, 0.3333, 0.4845], ["N", 0.6667, 0.6667, 0.4845], ["N", 0.8333, 1.0, 0.4845], ["N", 0.6667, 0.1667, 0.4845], ["N", 0.8333, 0.5, 0.4845], ["N", 0.0, 0.8333, 0.4845], ["N", 1.0, 0.3333, 0.4845], ["Ga", 0.1667, 0.6667, 0.4418], ["Ga", 0.3333, 1.0, 0.4418], ["Ga", 0.1667, 0.1667, 0.4418], ["Ga", 0.3333, 0.5, 0.4418], ["Ga", 0.5, 0.8333, 0.4418], ["Ga", 0.5, 0.3333, 0.4418], ["Ga", 0.6667, 0.6667, 0.4418], ["Ga", 0.8333, 1.0, 0.4418], ["Ga", 0.6667, 0.1667, 0.4418], ["Ga", 0.8333, 0.5, 0.4418], ["Ga", 0.0, 0.8333, 0.4418], ["Ga", 1.0, 0.3333, 0.4418], ["N", 0.0, 0.5, 0.4279], ["N", 0.1667, 0.8333, 0.4279], ["N", 0.0, 0.0, 0.4279], ["N", 0.1667, 0.3333, 0.4279], ["N", 0.3333, 0.6667, 0.4279], ["N", 0.3333, 0.1667, 0.4279], ["N", 0.5, 0.5, 0.4279], ["N", 0.6667, 0.8333, 0.4279], ["N", 0.5, 0.0, 0.4279], ["N", 0.6667, 0.3333, 0.4279], ["N", 0.8333, 0.6667, 0.4279], ["N", 0.8333, 0.1667, 0.4279], ["Ga", 0.0, 0.5, 0.3852], ["Ga", 0.1667, 0.8333, 0.3852], ["Ga", 0.0, 0.0, 0.3852], ["Ga", 0.1667, 0.3333, 0.3852], ["Ga", 0.3333, 0.6667, 0.3852], ["Ga", 0.3333, 0.1667, 0.3852], ["Ga", 0.5, 0.5, 0.3852], ["Ga", 0.6667, 0.8333, 0.3852], ["Ga", 0.5, 0.0, 0.3852], ["Ga", 0.6667, 0.3333, 0.3852], ["Ga", 0.8333, 0.6667, 0.3852], ["Ga", 0.8333, 0.1667, 0.3852], ["N", 0.1667, 0.6667, 0.3712], ["N", 0.3333, 1.0, 0.3712], ["N", 0.1667, 0.1667, 0.3712], ["N", 0.3333, 0.5, 0.3712], ["N", 0.5, 0.8333, 0.3712], ["N", 0.5, 0.3333, 0.3712], ["N", 0.6667, 0.6667, 0.3712], ["N", 0.8333, 1.0, 0.3712], ["N", 0.6667, 0.1667, 0.3712], ["N", 0.8333, 0.5, 0.3712], ["N", 0.0, 0.8333, 0.3712], ["N", 1.0, 0.3333, 0.3712], ["H", 0.3333, 1.0, 0.349], ["H", 0.1667, 0.1667, 0.349], ["H", 0.3333, 0.5, 0.349], ["H", 0.5, 0.8333, 0.349], ["H", 0.6667, 0.6667, 0.349], ["H", 0.6667, 0.1667, 0.349], ["H", 0.8333, 0.5, 0.349], ["H", 0.0, 0.8333, 0.349], ["H", 1.0, 0.3333, 0.349], ["Ga", 0.9964, 0.5032, 0.9979], ["Ga", 0.1673, 0.8329, 0.0004], ["Ga", 0.0067, 0.0014, 0.001], ["Ga", 0.1667, 0.3349, 0.0008], ["Ga", 0.3366, 0.6659, 0.9999], ["Ga", 0.3389, 0.1694, 0.9999], ["Ga", 0.5004, 0.4997, 0.0027], ["Ga", 0.6697, 0.8341, 0.9996], ["Ga", 0.5004, 0.0015, 0.9999], ["Ga", 0.6688, 0.3385, 0.0007], ["Ga", 0.8293, 0.6676, 0.0027], ["Ga", 0.8381, 0.1681, 0.9986], ["N", 0.1683, 0.6654, 0.0126], ["N", 0.3339, 0.9999, 0.0139], ["N", 0.1713, 0.1688, 0.0144], ["N", 0.3334, 0.5006, 0.015], ["N", 0.5029, 0.8345, 0.0138], ["N", 0.5026, 0.3349, 0.0156], ["N", 0.6635, 0.6687, 0.0154], ["N", 0.8368, 0.0001, 0.0134], ["N", 0.6702, 0.1692, 0.0123], ["N", 0.8347, 0.5035, 0.0152], ["N", 0.0003, 0.833, 0.0146], ["N", 0.9993, 0.3381, 0.0134], ["Ga", 0.1665, 0.6658, 0.0559], ["Ga", 0.3335, 0.0002, 0.0564], ["Ga", 0.1679, 0.1672, 0.0566], ["Ga", 0.333, 0.5001, 0.057], ["Ga", 0.5005, 0.8332, 0.0563], ["Ga", 0.5003, 0.3332, 0.0572], ["Ga", 0.666, 0.6673, 0.0573], ["Ga", 0.8336, 0.9999, 0.0562], ["Ga", 0.6675, 0.1671, 0.0558], ["Ga", 0.8338, 0.5001, 0.057], ["Ga", 0.0003, 0.8336, 0.0569], ["Ga", 0.9996, 0.3344, 0.056], ["N", 0.0, 0.5, 0.0706], ["N", 0.1667, 0.8333, 0.0706], ["N", 0.0, 0.0, 0.0706], ["N", 0.1667, 0.3333, 0.0706], ["N", 0.3333, 0.6667, 0.0706], ["N", 0.3333, 0.1667, 0.0706], ["N", 0.5, 0.5, 0.0706], ["N", 0.6667, 0.8333, 0.0706], ["N", 0.5, 0.0, 0.0706], ["N", 0.6667, 0.3333, 0.0706], ["N", 0.8333, 0.6667, 0.0706], ["N", 0.8333, 0.1667, 0.0706], ["Ga", 0.0, 0.5, 0.1132], ["Ga", 0.1667, 0.8333, 0.1132], ["Ga", 0.0, 0.0, 0.1132], ["Ga", 0.1667, 0.3333, 0.1132], ["Ga", 0.3333, 0.6667, 0.1132], ["Ga", 0.3333, 0.1667, 0.1132], ["Ga", 0.5, 0.5, 0.1132], ["Ga", 0.6667, 0.8333, 0.1132], ["Ga", 0.5, 0.0, 0.1132], ["Ga", 0.6667, 0.3333, 0.1132], ["Ga", 0.8333, 0.6667, 0.1132], ["Ga", 0.8333, 0.1667, 0.1132], ["N", 0.1667, 0.6667, 0.1272], ["N", 0.3333, 1.0, 0.1272], ["N", 0.1667, 0.1667, 0.1272], ["N", 0.3333, 0.5, 0.1272], ["N", 0.5, 0.8333, 0.1272], ["N", 0.5, 0.3333, 0.1272], ["N", 0.6667, 0.6667, 0.1272], ["N", 0.8333, 1.0, 0.1272], ["N", 0.6667, 0.1667, 0.1272], ["N", 0.8333, 0.5, 0.1272], ["N", 0.0, 0.8333, 0.1272], ["N", 1.0, 0.3333, 0.1272], ["Ga", 0.1667, 0.6667, 0.1699], ["Ga", 0.3333, 1.0, 0.1699], ["Ga", 0.1667, 0.1667, 0.1699], ["Ga", 0.3333, 0.5, 0.1699], ["Ga", 0.5, 0.8333, 0.1699], ["Ga", 0.5, 0.3333, 0.1699], ["Ga", 0.6667, 0.6667, 0.1699], ["Ga", 0.8333, 1.0, 0.1699], ["Ga", 0.6667, 0.1667, 0.1699], ["Ga", 0.8333, 0.5, 0.1699], ["Ga", 0.0, 0.8333, 0.1699], ["Ga", 1.0, 0.3333, 0.1699], ["N", 0.0, 0.5, 0.1838], ["N", 0.1667, 0.8333, 0.1838], ["N", 0.0, 0.0, 0.1838], ["N", 0.1667, 0.3333, 0.1838], ["N", 0.3333, 0.6667, 0.1838], ["N", 0.3333, 0.1667, 0.1838], ["N", 0.5, 0.5, 0.1838], ["N", 0.6667, 0.8333, 0.1838], ["N", 0.5, 0.0, 0.1838], ["N", 0.6667, 0.3333, 0.1838], ["N", 0.8333, 0.6667, 0.1838], ["N", 0.8333, 0.1667, 0.1838], ["Ga", 0.0, 0.5, 0.2265], ["Ga", 0.1667, 0.8333, 0.2265], ["Ga", 0.0, 0.0, 0.2265], ["Ga", 0.1667, 0.3333, 0.2265], ["Ga", 0.3333, 0.6667, 0.2265], ["Ga", 0.3333, 0.1667, 0.2265], ["Ga", 0.5, 0.5, 0.2265], ["Ga", 0.6667, 0.8333, 0.2265], ["Ga", 0.5, 0.0, 0.2265], ["Ga", 0.6667, 0.3333, 0.2265], ["Ga", 0.8333, 0.6667, 0.2265], ["Ga", 0.8333, 0.1667, 0.2265], ["N", 0.1667, 0.6667, 0.2404], ["N", 0.3333, 1.0, 0.2404], ["N", 0.1667, 0.1667, 0.2404], ["N", 0.3333, 0.5, 0.2404], ["N", 0.5, 0.8333, 0.2404], ["N", 0.5, 0.3333, 0.2404], ["N", 0.6667, 0.6667, 0.2404], ["N", 0.8333, 1.0, 0.2404], ["N", 0.6667, 0.1667, 0.2404], ["N", 0.8333, 0.5, 0.2404], ["N", 0.0, 0.8333, 0.2404], ["N", 1.0, 0.3333, 0.2404], ["H", 0.3333, 1.0, 0.2627], ["H", 0.1667, 0.1667, 0.2627], ["H", 0.3333, 0.5, 0.2627], ["H", 0.5, 0.8333, 0.2627], ["H", 0.6667, 0.6667, 0.2627], ["H", 0.6667, 0.1667, 0.2627], ["H", 0.8333, 0.5, 0.2627], ["H", 0.0, 0.8333, 0.2627], ["H", 1.0, 0.3333, 0.2627], ["Ti", 0.459, 0.6679, 0.8858], ["Ti", 0.0621, 0.3992, 0.7471], ["O", 0.0431, 0.3526, 0.7863], ["O", 0.6997, 0.3596, 0.6525], ["O", 0.3827, 0.1943, 0.7671], ["N", 0.8896, 0.3947, 0.7523], ["N", 0.4584, 0.0704, 0.8638], ["O", 0.1576, 0.8274, 0.6494], ["O", 0.41, 0.6872, 0.8494], ["O", 0.2528, 0.9293, 0.7], ["Ti", 0.3834, 0.4376, 0.7334], ["Ti", 0.8965, 0.0989, 0.8862], ["N", 0.2123, 0.3171, 0.7495], ["O", 0.1708, 0.5935, 0.749], ["O", 0.5147, 0.4868, 0.766], ["N", 0.6593, 0.9332, 0.8422], ["O", 0.9563, 0.5226, 0.959], ["O", 0.3672, 0.6611, 0.9593], ["N", 0.8363, 0.5048, 0.6909], ["Ti", 0.1918, 0.1564, 0.7687], ["N", 0.1578, 0.6609, 0.6931], ["B", 0.799, 0.955, 0.8364], ["O", 0.9193, 0.734, 0.9192], ["O", 0.6274, 0.6784, 0.9018], ["O", 0.6563, 0.4588, 0.727], ["N", 0.4894, 0.6596, 0.7338], ["Ti", 0.5911, 0.6828, 0.7682], ["O", 0.5807, 0.326, 0.8555], ["O", 0.5815, 0.8566, 0.7766], ["Ti", 0.3246, 0.3372, 0.6721], ["Ti", 0.4983, 0.3429, 0.9403], ["O", 0.8402, 0.6767, 0.6489], ["N", 0.9725, 0.491, 0.6515], ["O", 0.1934, 0.9887, 0.796], ["O", 0.8761, 0.1594, 0.9598], ["O", 0.4835, 0.4823, 0.9622], ["Ti", 0.1459, 0.475, 0.6791], ["O", 0.673, 0.4574, 0.9109], ["N", 0.4863, 0.4508, 0.6534], ["O", 0.7697, 0.7622, 0.7562], ["Ti", 0.366, 0.5037, 0.8272], ["O", 0.6763, 0.3825, 0.9616], ["O", 0.6678, 0.8452, 0.6541], ["N", 0.4765, 0.8562, 0.7012], ["O", 0.0603, 0.0042, 0.7473], ["Ti", 0.8233, 0.5419, 0.9414], ["N", 0.3692, 0.3511, 0.9156], ["O", 0.1115, 0.9181, 0.8511], ["Ti", 0.656, 0.0048, 0.6728], ["O", 0.0391, 0.0117, 0.9602], ["N", 0.9828, 0.7054, 0.7397], ["O", 0.3349, 0.6881, 0.6529], ["Ti", 0.6328, 0.4737, 0.6869], ["O", 0.4187, 0.3763, 0.8141], ["O", 0.7213, 0.4242, 0.7927], ["Ti", 0.5046, 0.8352, 0.9436], ["N", 0.0629, 0.2419, 0.9021], ["Ti", 0.3346, 0.8388, 0.6757], ["Ti", 0.035, 0.9807, 0.8252], ["B", 0.5145, 0.1911, 0.8445], ["O", 0.2162, 0.9836, 0.9097], ["O", 0.0925, 0.1512, 0.8018], ["B", 0.7235, 0.7103, 0.8287], ["O", 0.4935, 0.1718, 0.8146], ["O", 0.8507, 0.9297, 0.7032], ["O", 0.1706, 0.355, 0.6509], ["Ti", 0.7701, 0.7858, 0.927], ["O", 0.4293, 0.3402, 0.7044], ["N", 0.189, 0.3863, 0.844], ["Ti", 0.0152, 0.6693, 0.6726], ["Ti", 0.2688, 0.0346, 0.8727], ["N", 0.4996, 0.8452, 0.9026], ["O", 0.496, 0.9934, 0.6522], ["O", 0.2616, 0.1891, 0.8662], ["O", 0.3715, 0.8657, 0.8111], ["N", 0.3165, 0.4952, 0.6965], ["Ti", 0.8937, 0.4201, 0.7958], ["Ti", 0.6126, 0.4844, 0.8739], ["O", 0.2889, 0.1475, 0.6519], ["Ti", 0.2403, 0.3334, 0.8824], ["Ti", 0.1646, 0.756, 0.7297], ["Ti", 0.502, 0.8093, 0.8157], ["O", 0.9828, 0.818, 0.6916], ["N", 0.8317, 0.1342, 0.6551], ["Ti", 0.2299, 0.6833, 0.788], ["O", 0.7305, 0.6216, 0.8485], ["N", 0.9322, 0.0801, 0.8452], ["Ti", 0.1491, 0.0065, 0.6764], ["O", 0.2989, 0.5367, 0.904], ["N", 0.3516, 0.6191, 0.7968], ["Ti", 0.5812, 0.996, 0.8744], ["N", 0.025, 0.336, 0.7044], ["O", 0.5393, 0.0706, 0.7596], ["N", 0.8355, 0.8536, 0.8244], ["N", 0.1689, 0.3314, 0.9599], ["Ti", 0.4998, 0.9107, 0.7457], ["O", 0.049, 0.5944, 0.8019], ["O", 0.6642, 0.8287, 0.9579], ["Ti", 0.0766, 0.8917, 0.9352], ["Ti", 0.9234, 0.8478, 0.7326], ["Ti", 0.8243, 0.817, 0.6706], ["Ti", 0.9292, 0.1485, 0.6907], ["Ti", 0.026, 0.2685, 0.8229], ["O", 0.4514, 0.4928, 0.8656], ["Ti", 0.3249, 0.4651, 0.9404], ["O", 0.1192, 0.1342, 0.6923], ["O", 0.6, 0.6721, 0.8136], ["O", 0.7424, 0.1238, 0.8896], ["Ti", 0.4847, 0.6765, 0.6948], ["Ti", 0.0227, 0.168, 0.942], ["O", 0.9822, 0.9653, 0.6495], ["B", 0.834, 0.4357, 0.6641], ["O", 0.8813, 0.3079, 0.8269], ["O", 0.5004, 0.975, 0.9604], ["N", 0.8768, 0.9613, 0.9127], ["O", 0.6603, 0.6542, 0.6902], ["Ti", 0.8377, 0.5105, 0.7331], ["O", 0.7919, 0.6661, 0.9633], ["O", 0.3905, 0.1901, 0.9615], ["N", 0.3087, 0.8509, 0.7589], ["Ti", 0.5279, 0.3459, 0.7902], ["O", 0.748, 0.0849, 0.7064], ["O", 0.1479, 0.8294, 0.9608], ["Ti", 0.3647, 0.017, 0.7858]]}, "definitions": "The barrier for holes is the channel's valence edge less the insulator's, and that for electrons is the insulator's conduction edge less the channel's. By our own rule, the glass's valence edge passes over one filled level for every 20 anions, which in oxides usually puts it 0.2 to 0.7 eV under the highest, and with nitrogen can put it further. Its conduction edge passes over up to as many empty levels that are spread over fewer than ten atoms.", "run_times": ["r²SCAN and HSE06 on the channel's crystal (4 atoms): 11 s on 16 vCPUs (Intel Xeon).", "melt, quench and vibrations of the glass with PET-MAD, 6 runs (108 atoms): 790 to 1,838 s each on 4 vCPUs (AMD EPYC, Intel Xeon).", "r²SCAN relaxation of the glass in the DFT code, 6 runs (108 atoms): 291 to 974 s each on 16 vCPUs (AMD EPYC, Intel Xeon).", "levels of the glass in the DFT code, once with HSE06 and twice with dielectric-dependent PBE0, 6 runs (108 atoms): 263 to 928 s each on 16 vCPUs (AMD EPYC, Intel Xeon).", "melt and quench of the insulator on the channel with PET-MAD, 10 runs (292 atoms): 612 to 6,033 s each on 16 vCPUs (AMD EPYC, Intel Xeon).", "r²SCAN relaxation of the stack in the DFT code, 10 runs (382 atoms): 418 to 1,935 s each on 16 vCPUs (AMD EPYC, Intel Xeon)."]}